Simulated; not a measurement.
{"formula": "Ta2VC3", "space_group": "C2/m", "property": "relaxed structure and formation energy", "method": {"name": "r²SCAN", "program": "dft", "known_error": "On magnetic metals in our tests, it missed measured formation enthalpies by 0.08 eV per atom and volumes by 2% on average. Its competing phases and elements may have used one too. Put on one zero, their energies agreed within 0.13 meV per atom in nine of ten, but about one magnetic run in fifty ended in another state."}, "notes": ["A learned potential took the relaxation's first steps, and DFT finished it. No distortion of lower symmetry was looked for, except any that an order of spins or orbitals brings, so the crystal may be unstable against one.", "The values with spin–orbit coupling rest on a further run, with no atom moved and the spins started along c. All the others leave it out.", "The hull is built from a list of measured and predicted phases of these elements, in the same method. Most of those were relaxed by a learned potential and then loosely by DFT, which in a few left the potential's cell as it was.", "In our tests the cohesive energies of 22 transition metals missed by 0.4 eV per atom on average, and a compound carries its elements' errors in proportion.", "The states at the Fermi level are averaged over about 0.1 eV.", "A label such as Ta1 counts that element's sites, in the structure's order.", "The formation energy is relative to bcc Ta, bcc V and graphite.", "Our list of phases has no other structure of this formula, so none was compared.", "r²SCAN can give a metal moments that are too large, or that the real one lacks, and can choose the wrong order."], "structure": {"cell": {"a": 5.376, "b": 9.331, "c": 5.347, "beta": 109.45}, "sites": [["Ta", "2a", 0, 0, 0], ["Ta", "2d", 0, 0.5, 0.5], ["Ta", "4g", 0, 0.3312, 0], ["V", "4h", 0, 0.1685, 0.5], ["C", "4i", 0.2454, 0, 0.745], ["C", "8j", 0.2492, 0.1681, 0.2542]], "relaxed_in": "r²SCAN", "before_relaxation": {"source": "a calculated one from the Alexandria database", "space_group": "C2/m", "cell": {"a": 5.391, "b": 9.346, "c": 5.362, "beta": 109.66}, "sites": [["Ta", "2a", 0, 0, 0], ["Ta", "2d", 0, 0.5, 0.5], ["Ta", "4g", 0, 0.3318, 0], ["V", "4h", 0, 0.1675, 0.5], ["C", "4i", 0.2423, 0, 0.7422], ["C", "8j", 0.2496, 0.1688, 0.2559]]}}, "values": {"formation_energy_eV_per_atom": -0.616, "energy_above_hull_meV_per_atom": 45, "cohesive_energy_eV_per_atom": 7.85, "band_gap_eV": 0.0, "states_at_fermi_level_per_eV_per_atom": 0.31, "unenhanced_sommerfeld_coefficient_mJ_per_K2_per_mol_of_atoms": 0.73, "density_g_per_cm3": 11.79, "volume_Å3_per_atom": 10.54, "magnetic_order": "antiferromagnetic", "kind_of_order_is_decided_in_this_method": true, "net_moment_μB_per_formula_unit": 0.0, "formation_energy_with_spin_orbit_eV_per_atom": -0.612, "band_gap_with_spin_orbit_eV": 0.0, "states_at_fermi_level_with_spin_orbit_per_eV_per_atom": 0.31, "dimensions_of_bonding": 3, "is_polar": false, "nearest_neighbours_Å": {"V–C": 2.17, "Ta–C": 2.18}, "neighbours": {"Ta1": "6 C (2 at 2.19 and 4 at 2.21 Å), 8 Ta (2 at 3.09, 2 at 3.10 and 4 at 3.12 Å) and 4 V at 3.10 Å [TaC₆ octahedron]", "Ta2": "6 C (2 at 2.19 and 4 at 2.20 Å), 6 V (2 at 3.09 and 4 at 3.11 Å) and 6 Ta at 3.10 Å [TaC₆ octahedron]", "Ta3": "6 C (2 at 2.18, 2 at 2.21 and 2 at 2.23 Å), 4 V (2 at 3.07 and 2 at 3.10 Å) and 8 Ta at 3.09 to 3.15 Å [TaC₆ octahedron]", "V": "6 C (4 at 2.17 and 2 at 2.19 Å), 9 Ta at 3.07 to 3.11 Å and 3 V (2 at 3.09 and 1 at 3.15 Å) [VC₆ octahedron]", "C1": "2 V at 2.19 Å and 4 Ta (2 at 2.19 and 2 at 2.23 Å)", "C2": "2 V at 2.17 Å and 4 Ta (1 at 2.18, 1 at 2.20 and 2 at 2.21 Å)"}, "lowest_mixture_of_other_formulas": [{"formula": "TaC", "space_group": "Fm-3m", "share_of_atoms": 0.667, "formation_energy_eV_per_atom": -0.688, "structure_is_from": "the Materials Project"}, {"formula": "V6C5", "space_group": "P3_112", "share_of_atoms": 0.306, "formation_energy_eV_per_atom": -0.662, "structure_is_from": "the Materials Project"}, {"formula": "C", "share_of_atoms": 0.028}], "energy_above_that_mixture_meV_per_atom": 45}, "run_times": {"relaxation_and_ground_state": ["The learned potential PET-OMat, first guess at the structure, which DFT may not use (12 atoms): 9 s on 4 vCPUs (Intel Xeon).", "r²SCAN single point, 16 runs: from 10 s (12 atoms, 294 k-points, light settings) to 2.6 min (24 atoms, 384 k-points, spin-polarised) on 4 vCPUs, summing to 12 min.", "r²SCAN single point, 5 runs (24 atoms, spin-polarised): from 15 s (144 k-points, light settings) to 42 s (384 k-points) on 16 vCPUs, summing to 1.9 min.", "r²SCAN single point (12 atoms, 9×9×9 k-mesh, spin-polarised): 4 s on one H100 GPU.", "r²SCAN relaxation, 5 runs (spin-polarised): from 14 s (12 atoms, 288 k-points, 6 steps) to 78 s (24 atoms, 140 k-points, 5 steps) on 16 vCPUs, summing to 3.3 min.", "r²SCAN relaxation, 2 runs (24 atoms, 384 k-points, spin-polarised): 5 s (4 steps) and 6 s (6 steps) on one H100 GPU.", "r²SCAN single point (24 atoms, 147 k-points, spin-polarised, light settings): 26 s on 16 vCPUs (AMD EPYC).", "r²SCAN single point with band energies (24 atoms, 384 k-points, bands at 454 k-points, spin-polarised): 1.8 min on 16 vCPUs (AMD EPYC).", "r²SCAN single point with density of states (24 atoms, 80 k-points, 640-point k-mesh for the density of states, spin-polarised): 36 s on 16 vCPUs (AMD EPYC).", "r²SCAN+SOC single point with density of states (24 atoms, 80 k-points, 640-point k-mesh for the density of states): 14 min on 16 vCPUs (AMD EPYC).", "Together these used 6.6 vCPU-hours and 14 s of an H100."]}}